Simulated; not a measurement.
{"formula": "Cu2GeO4", "space_group": "I4_1/amd", "property": "core-level shift in X-ray photoemission", "of": {"line": "Ge 3d", "reference": "germanium, in space group 227"}, "method": {"name": "r²SCAN without spin–orbit coupling, with a core electron taken out of one atom in a supercell of 112 atoms, and the valence electrons relaxed (ΔSCF). Our own script subtracts the reference crystal's result", "program": "VASP 6.6.1, with our DFT code and pydefect 0.10.1 for a charged supercell's images", "known_error": "Our only tests on magnets were ten lines of Fe, Co, Ni, NiO, Co₃Sn₂S₂, CuBi₂O₄ and VN (to which r²SCAN gives moments), of which divalent Cu's lay 1.5 eV below the measured one, and the others from 0.7 below to 0.4 above, while in ionic oxides without moments most lines were about 1 eV too high."}, "notes": ["The hole leaves the supercell charged. The screening part includes a correction of +0.37 eV for its periodic images, with the electrons' permittivity of 4.1 to 6.0 that our DFT code gives in PBEsol+U.", "Where Ge is bonded to oxygen or fluorine, as here, its line is less sure than usual. In our tests on oxides, a second code's shifts differed from VASP's by 0.3 to 0.5 eV.", "Counted from the valence band's top, as the known error's measurements of such crystals are too, a shift tells as much of that top as of the atom's charge. Counted from the Fermi level, as most spectra are, the line would lie higher by up to that top's real distance from the conduction band. The top is r²SCAN's, whose error differs between kinds of state, so a small shift between two crystals with unlike tops may be the functional's.", "The reference is counted from its valence band's top, so the shift is higher than it would be from its Fermi level, by up to its gap. The reference's hole is corrected for its periodic images, and that is subtracted with it.", "A positive shift is a higher binding energy than the reference's. The initial-state part is from the level's depth in the ground state, and the screening part is positive where the hole is screened less well than in the reference. Satellites, vibrations and surfaces are left out.", "The level's depth is from the crystal's own cell, and the screening part from two runs of the supercell with the same settings, with the hole and without. There the hole's atom is a species of its own, and the others may have softer PAW files.", "The reference was calculated at its measured structure.", "The remaining notes are on the crystal's structure and ground state.", "r²SCAN can choose the wrong magnetic order, or give one to a crystal that really has none."], "caution": "The crystal's structure or ground state is in some doubt; see the notes after the results.", "values": {"binding_energy_from_the_valence_band_top_eV": 29.29, "binding_energy_shift_eV": -0.07, "initial_state_part_eV": -0.78, "screening_part_eV": 0.71, "counted_from": "the valence band's top", "reference_counted_from": "the valence band's top"}, "structure": {"origin_choice": 2, "cell": {"a": 5.557, "c": 9.805}, "sites": [["Cu", "8c", 0, 0, 0], ["Ge", "4b", 0, 0.25, 0.375], ["O", "16h", 0, 0.0094, 0.73]], "relaxed_in": "r²SCAN", "starting_structure": "a calculated one from the Materials Project"}, "ground_state": {"method": "r²SCAN", "program": "our DFT code", "energy_above_hull_meV_per_atom": 42, "magnetic_order": "antiferromagnetic"}, "notes_on_the_results": {"notes": ["The spins were started in the crystal's antiferromagnetic order. The reference, germanium, is calculated with no moments allowed, so any shift includes what the moments themselves do.", "The remaining notes are on the crystal's structure and ground state.", "Without a U, the gap in r²SCAN of a compound with moments on an open d shell can be several times too narrow."]}, "run_times": {"this_property": ["Our DFT code, PBEsol+U DFPT permittivity and Born charges with their ground state (28 atoms, 60 k-points, 160-point k-mesh for the field's response in a reduced basis, spin-polarised): 8.9 min on 16 vCPUs (AMD EPYC).", "pydefect, image-charge correction, 2 runs: 2 to 3 s each on 4 vCPUs.", "Our DFT code, r²SCAN DFPT permittivity and Born charges with their ground state (2 atoms, 9×9×9 k-mesh, further k-points of its own for the field's response): 6 s on 4 vCPUs (AMD EPYC).", "Its runs, timed or not, include those on its reference."]}}